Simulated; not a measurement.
{"formula": "BiSbO4", "space_group": "C2/c", "property": "a first look at the phonon spectrum and its stability", "method": {"name": "harmonic phonons in a learned potential, starting from the crystal as relaxed in r²SCAN", "program": "the learned potential PET-OMat", "settings": {"potential": "PET-OMat"}, "run_in": "PET-OMat", "by_quantity": ["standard entropy: PET-OMat, harmonic, on a structure that the potential relaxed and DFT didn't, at 298 K", "heat capacity: PET-OMat, harmonic, at constant volume, on a structure that the potential relaxed and DFT didn't, at 298 K", "highest phonon at Γ without LO–TO splitting: PET-OMat, harmonic, on a structure that the potential relaxed and DFT didn't"], "in_general": "The potential, and not DFT, relaxes the crystal. Force constants come from moving each atom in a supercell. A potential has no electric fields or spins, so the LO–TO splitting is missing. In PET-MAD, 14 of 217 non-magnetic crystals known at room temperature have imaginary modes, and nine in ten of the stable ones' entropies lie within 8% of measured ones (CRC Handbook; Robie and Hemingway, 1995). The potential gives the forces, and no DFT is run. Our own scripts relax the crystal, and find the force constants and frequencies at the calculated wavevectors. phonopy interpolates, and the scripts sum over its modes."}, "notes": ["Dispersion: every mode's frequency in cm⁻¹ along three lines from Γ, in the reciprocal axes of the conventional cell, up to the wave that doubles the primitive cell. A point with * is interpolated. On a superlattice under 10 Å across, a low mode with * can be off by half or more, as one was in HfVGe."], "caution": "Some of these results are doubtful; see the notes after them.", "structure": {"cell": {"a": 12.056, "b": 4.917, "c": 5.507, "beta": 104.96}, "sites": [["Bi", "4e", 0, 0.2379, 0.25], ["Sb", "4c", 0.25, 0.25, 0], ["O", "8f", 0.0963, 0.0921, 0.9614], ["O", "8f", 0.1879, 0.4599, 0.6828]], "relaxed_in": "r²SCAN", "starting_structure": "a measured one from the Crystallography Open Database"}, "values": {"has_no_imaginary_phonon_by_a_learned_potential": true, "lowest_optical_phonon_at_Γ_(negative_if_imaginary)_by_a_learned_potential_in_cm⁻¹": 62, "highest_phonon_at_Γ_without_the_LO_shift_by_a_learned_potential_in_cm⁻¹": 727, "lowest_phonon_among_the_waves_that_double_the_cell_(negative_if_imaginary)_by_a_learned_potential_in_cm⁻¹": 29, "most_imaginary_phonon_(negative_or_0_if_there_is_none)_by_a_learned_potential_in_cm⁻¹": 0, "top_of_the_phonon_spectrum_by_a_learned_potential_in_cm⁻¹": 739, "mean_phonon_frequency_by_a_learned_potential_in_cm⁻¹": 332, "ratio_of_the_lowest_phonon_gap's_upper_edge_to_its_lower_(1_if_there_is_no_gap)_by_a_learned_potential": 1.06, "zero-point_energy_by_a_learned_potential_in_meV_per_atom": 61.7, "vibrational_entropy_at_298_K_by_a_learned_potential_in_J/(K·mol_of_atoms)": 22.2, "harmonic_heat_capacity_at_298_K_by_a_learned_potential_in_J/(K·mol_of_atoms)": 19.6}, "notes_on_the_results": {"notes": ["Harmonic phonons in the learned potential PET-OMat, which learned PBE, from moving each atom in a supercell at least 9 Å across. The potential itself relaxed the crystal, to 13.80 Å³ per atom, and every value here is for that structure, which DFT didn't relax. The potential has no electric fields, so a polar insulator's LO–TO splitting is missing, and the top of its spectrum may be too low.", "Stability: no mode is imaginary at the wavevectors that were calculated. Between them the interpolation dips to 35i cm⁻¹ in a few modes, which is probably its own error.", "At Γ the optical modes are at 62, 75, 116, 128, 135, 141, 158, 194, 201, 203, 218, 243, 247, 259, 264, 309, 325, 368, 370, 373, 375, 401, 436, 451, 493, 543, 577, 583, 595, 630, 666, 696 and 727 cm⁻¹. The whole spectrum's top is 739 cm⁻¹.", "On the zone's boundary, where a wave doubles the cell, the lowest mode at each point is 29 cm⁻¹ at q = (1, 0, 0), 46 cm⁻¹ at q = (1/2, 1/2, 1/2), 54 cm⁻¹ at q = (0, 0, 1/2), 61 cm⁻¹ at q = (1/2, 1/2, 0) and 71 cm⁻¹ at q = (1, 0, 1/2). The softest has 83% of its kinetic energy on Bi and 17% on O, and moves the atoms mostly along c. Here q is in the reciprocal axes of the conventional cell.", "Branches, with each element's share of their kinetic energy: 28 from 0 to 506 cm⁻¹ (58% O, 21% Bi, 21% Sb); 8 from 538 to 739 cm⁻¹ (97% O). The gap between them is 32 cm⁻¹ wide, and the frequency of its upper edge is 1.06 times that of its lower edge.", "The mean frequency is 332 cm⁻¹. By element it is 105 for Bi, 226 for Sb and 415 for O. At 298 K the root-mean-square displacement along one axis, averaged over all directions, is 0.120 Å for Bi, 0.087 Å for Sb and 0.117 Å for O. No displacement here counts as a value, and each may be far off, since they rest on the longest waves, which the interpolation makes too soft.", "The zero-point energy is 61.7 meV per atom, and the vibrational free energy, with it, is 29 meV per atom at 298 K, −67 at 600 K and −249 at 1000 K. At 298 K the entropy is 22.2 and the heat capacity at constant volume 19.6 J/(K·mol of atoms), which is 79% of 3R. These leave out anharmonicity, thermal expansion and any part of the electrons or spins.", "Along (ζ, 0, 0), ζ = 0: 0 (×3), 62, 75, 116, 128, 135, 141, 158, 194, 201, 203, 218, 243, 247, 259, 264, 309, 325, 368, 370, 373, 375, 401, 436, 451, 493, 543, 577, 583, 595, 630, 666, 696, 727; ζ = 1/2*: 21, 22, 67, 71, 80, 111, 123, 124, 138, 172, 187, 191, 225, 227, 247, 252, 259, 270, 294, 316, 350, 365, 377, 398, 421, 452, 460, 487, 541, 572, 595, 599, 647, 674, 715, 724; ζ = 1: 29, 36, 71, 82, 96, 112, 114, 117, 145, 169, 175, 192, 228, 237, 256, 257, 263, 272, 276, 306, 339, 366, 381, 420, 421, 450, 480, 492, 538, 571, 602, 603, 682, 682, 721, 725.", "Along (0, ζ, 0), ζ = 0: as above; ζ = 1/2*: 55, 61, 75, 81, 117, 124, 129, 131, 150, 162, 189, 207, 213, 221, 234, 244, 255, 272, 314, 333, 346, 360, 379, 407, 415, 431, 450, 479, 553, 570, 571, 627, 651, 672, 721, 736; ζ = 1: 29, 36, 71, 82, 96, 112, 114, 117, 145, 169, 175, 192, 228, 237, 256, 257, 263, 272, 276, 306, 339, 366, 381, 420, 421, 450, 480, 492, 538, 571, 602, 603, 682, 682, 721, 725.", "Along (0, 0, ζ), ζ = 0: as above; ζ = 1/4*: 24, 40, 58, 64, 113, 128, 133, 133, 150, 168, 189, 201, 205, 220, 240, 251, 262, 278, 293, 327, 364, 376, 380, 395, 419, 442, 443, 499, 555, 570, 605, 615, 629, 662, 701, 735; ζ = 1/2: 54 (×2), 73 (×2), 127 (×2), 150 (×2), 160 (×2), 188 (×2), 218 (×2), 250 (×2), 262 (×2), 312 (×2), 371 (×2), 390 (×2), 435 (×2), 487 (×2), 571 (×2), 623 (×2), 647 (×2), 726 (×2)."], "on_the_method": {"caveats": ["Stability: no mode is imaginary at the wavevectors that were calculated. Between them the interpolation dips to 35i cm⁻¹ in a few modes, which is probably its own error."]}}, "run_times": {"this_calculation": ["The learned potential PET-OMat, relaxation, and finite-displacement phonons in a supercell (96 atoms, 72 displacements): 43 s on 4 vCPUs (AMD EPYC).", "phonopy, phonon spectrum and thermal properties from given force constants (12 atoms): 2 s on 4 vCPUs (AMD EPYC).", "phonopy, phonon dispersion from given force constants (12 atoms): 2 s on 4 vCPUs (AMD EPYC).", "Together these used 3.1 vCPU-minutes."]}}